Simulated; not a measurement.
{"formula": "TiFeRuGe", "space_group": "F-43m", "property": "infrared spectrum", "method": {"name": "r²SCAN, from the harmonic vibrations at Γ and the Born charges", "program": "dft", "known_error": "In our tests of r²SCAN on 200 measured infrared and Raman lines of 41 crystals, half of the frequencies were within 1.6% and nine in ten within 7%, soft ones worst, but no intensity was compared with a measurement."}, "notes": ["By symmetry, the optical modes are 3T2, seen in both Raman and infrared spectra.", "Only a few kinds of bond are examined in naming a mode's motion, so it may also stretch others.", "The lines are at their harmonic, transverse frequencies. Stability away from Γ wasn't calculated. Intensities are areas, averaged over directions and for a mole of the formula as it's written. A relative one has the largest as 100. Only the main shares of the kinetic energy are given.", "The remaining notes are on the crystal's structure and ground state.", "r²SCAN puts the magnetic metals Cr, Fe and Co too low in energy beside many of their compounds, so one that has been made can seem unstable, most of all where that element is among its competing phases.", "In an intermetallic compound, boride, carbide or silicide of a transition metal, the gap in r²SCAN can be too wide as well as too narrow."], "structure": {"cell": {"a": 5.907}, "sites": [["Ti", "4a", 0, 0, 0], ["Fe", "4c", 0.25, 0.25, 0.25], ["Ru", "4d", 0.75, 0.75, 0.75], ["Ge", "4b", 0.5, 0.5, 0.5]], "relaxed_in": "r²SCAN", "starting_structure": "a calculated one from the Open Quantum Materials Database"}, "values": {"infrared_active_lines": 3, "strongest_line_cm-1": 267, "its_intensity_km_per_mol": 3041, "total_intensity_km_per_mol": 4992, "highest_polar_longitudinal_frequency_cm-1": 350, "lines": [{"frequency_cm-1": 224, "symmetry": "T2", "relative_intensity": 50, "raman_active": true, "kinetic_energy": "Ge 73%, Ru 15%", "motion": "stretches Ru–Ge and Fe–Ge"}, {"frequency_cm-1": 267, "symmetry": "T2", "relative_intensity": 100, "raman_active": true, "kinetic_energy": "Ti 60%, Fe 39%"}, {"frequency_cm-1": 273, "symmetry": "T2", "relative_intensity": 14, "raman_active": true, "kinetic_energy": "Ru 48%, Fe 31%, Ti 20%"}]}, "ground_state": {"method": "r²SCAN", "program": "dft", "energy_above_hull_meV_per_atom": 84, "magnetic_order": "none"}, "notes_on_the_results": {"notes": ["The Born charges, as means over directions and each element's atoms, are 5.88 for Ti, −4.86 for Fe, −5.44 for Ru and 4.43 for Ge. A flat surface's strongest phonon polariton, at which the permittivity is −1, lies at 347 cm⁻¹."]}, "run_times": {"this_property": ["r²SCAN DFPT Γ-point phonons, permittivity and Born charges with their ground state (4 atoms, 9×9×9 k-mesh, 14×14×14 k-mesh for the density and further k-points of its own for the field's response): 50 s on 4 vCPUs (Intel Xeon)."]}}